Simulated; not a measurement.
{"formula": "LiPr2RuO6", "space_group": "P2_1/c", "property": "refractive index and optical absorption", "method": {"name": "r²SCAN by independent particles, moved to HSE06's gap, without excitons, local fields, phonons or spin–orbit coupling", "program": "our DFT code", "known_error": "We have no test on magnets or with 4f electrons held in the core, and in our tests on 54 other crystals with direct gaps over 1.2 eV, it missed the refractive index measured below the gap by 3% on average."}, "notes": ["The onsets share the error of HSE06's gap. In our one test on a magnet of a 4d or 5d metal HSE06's gap was about 2 eV wider than the measured one, and in 44 magnetic insulators of 3d metals it missed by 0.7 eV on average.", "The remaining notes are on the crystal's structure and ground state.", "Pr is calculated as trivalent, with its 4f electrons held in the core, so their moment and levels are left out. Its PAW file is pslibrary's, regenerated with an added f projector that was set by agreement with VASP.", "Pr's filled 4f level can really lie above the anions' bands, and narrow the gap greatly.", "r²SCAN can choose the wrong magnetic order, or give one to a crystal that really has none."], "caution": "Some of these results are doubtful; see the notes after them.", "structure": {"cell": {"a": 5.473, "b": 5.721, "c": 9.477, "beta": 124.96}, "sites": [["Li", "2a", 0, 0, 0], ["Pr", "4e", 0.2356, 0.0617, 0.749], ["Ru", "2d", 0.5, 0, 0.5], ["O", "4e", 0.1684, 0.1918, 0.4564], ["O", "4e", 0.2638, 0.716, 0.4531], ["O", "4e", 0.3429, 0.0232, 0.257]], "relaxed_in": "r²SCAN", "starting_structure": "a calculated one from the Materials Project"}, "values": {"refractive_index_at_long_wavelengths": 2.3, "electronic_permittivity": 5.27, "refractive_index_at_589_nm": 2.43, "refractive_index_at_589_nm_by_polarisation": {"at 3° from c": 2.38, "at 39° from a": 2.43, "at 21° from b": 2.47}, "birefringence_at_long_wavelengths": 0.058, "birefringence_at_589_nm": 0.089, "abbe_number": null, "onset_of_direct_absorption_at_1_per_μm_eV": 2.83, "onset_above_band_gap_eV": 0.27, "onset_of_direct_absorption_at_10_per_μm_eV": 2.99, "direct_absorption_at_589_nm_per_μm": 0, "efficiency_of_an_ideal_solar_cell_0.5_μm_thick_by_direct_absorption_percent": 6.7}, "ground_state": {"method": "r²SCAN", "program": "our DFT code", "energy_above_hull_meV_per_atom": 0, "magnetic_order_without_4f_moments": "antiferromagnetic"}, "notes_on_the_results": {"notes": ["Every transition is moved up by 1.28 eV, which makes the least direct gap 2.56 eV, as in HSE06. That is also its band gap.", "The transition across r²SCAN's least direct gap is forbidden or nearly so: its Kane energy 2|p|²/m is under 0.01 eV. No transition at that point up to 3.0 eV higher has a mean Kane energy of 1 eV.", "Some polarisation reaches 1 per μm at 2.76 eV, and at 2.89 eV all of them do, a spread of 0.13 eV. The first polarisation lies at 38° from b and the last at 29° from c, 84° apart.", "Up to 10 eV, the mean ε₂, smoothed by 0.1 eV, has peaks of 3.0 at 3.1 eV, 5.7 at 4.2 eV, 5.3 at 7.4 eV and 7.3 at 9.0 eV.", "The mean index rises by 0.1519 from 656 to 486 nm, for an Abbe number of 9.4, which doesn't count, since the crystal absorbs at or near those wavelengths.", "Sunlight (AM1.5G) offers 5.5 mA/cm² above the band gap of 2.56 eV, of which a film 500 nm thick on a mirror, with no reflection at its front, absorbs 3.3. With only the radiative loss of a perfect absorber with that gap, a film's efficiency would be 6.7%. That is as uncertain as the absorption near the edge.", "The shift exceeds the gap that it corrects, so the strength of the absorption near the edge is uncertain. Where that absorption is strong, the index is uncertain too, even at long wavelengths. In a magnet one shift for all transitions is crude, and those within an ion's own shell, which colour many such crystals, are missing. The 4f electrons of Pr are held in the core, so every transition from or to them is missing, and the real crystal can absorb light below these onsets.", "The remaining notes are on the crystal's structure and ground state.", "Without a U, the gap in r²SCAN of a compound with moments on an open d shell can be several times too narrow.", "The ground state leaves out spin–orbit coupling, which is strong on Ru, and can change or remove the moments, and with them the order and any gap."]}, "run_times": {"this_property": ["Our DFT code, HSE06 single point (40 atoms, 16 k-points, spin-polarised): 7.9 min on 32 vCPUs (Intel Xeon).", "Our DFT code, r²SCAN single point with independent-particle optics, 2 runs (40 atoms, 96 k-points, spin-polarised): 2.0 min (1 k-point for the optics, 110 empty bands) and 52 min (169 empty bands, k·p interpolation between the k-points) on 16 vCPUs.", "Together these used 19 vCPU-hours."]}}